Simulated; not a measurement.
{"step": "SiH3N(CH3)2* → SiH2N(CH3)2* + H*", "covered_by": "CO*, 10 in the cell, or 8.6 a nm²", "face": "NiSi(111)", "about": "Part of a network of reactions for the thermal atomic layer deposition of NiSi on itself. The slab was cut from the crystal at rev-vdW-DF2's lattice (a = 5.156, b = 3.364, c = 5.600 Å), and is 8.2 Å thick, with its lowest 57% of atoms held and Ni and Si outermost. In rev-vdW-DF2 it had the lowest surface energy, by only 1 to 3%, of 39 endings of 9 low-index faces that aren't polar, each in its smallest cell, at chemical potentials midway between those of the film's equilibria with its two neighbouring solids. In rev-vdW-DF2's tests of this slab with Cl, CO and an adatom, a finer k-mesh than the energies' moved an energy of adsorption by up to 0.01 eV (0.8%), a wider cell (where the site was the same) by 0.009 eV (0.7%), and more held layers by 0.03 eV (2.3%), where the percentages are of those energies' mean size.", "method": "Plane-wave PAW DFT in our DFT code. rev-vdW-DF2 made the structures and vibrations, from starts that learned potentials proposed, and r²SCAN+rVV10, optB88-vdW and RPBE are single points on those structures. optB88-vdW is close kin to rev-vdW-DF2, so their agreement shows little. RPBE has no dispersion, so it binds large fragments too weakly, to the slab and to each other. A star marks what is adsorbed. Energies are electronic, with no zero-point energy unless they say so. PET-MAD ran with D3 dispersion. The slab is Ni42Si48, with its lowest 51 atoms held, in a cell of 1.16 nm² by 27.5 Å, with a dipole correction. Its k-mesh is 2×2 shifted for structures and 3×3 shifted for energies, which are extrapolated from a Gaussian smearing of 0.2 eV. Each energy had a search for lower electronic states. rev-vdW-DF2's also tested for a magnet, and the other methods have spin only where it found one. In a bond or a structure the slab's atoms are marked (s) and the layer's (l), and z is from the slab's highest atom under the layer alone. Atoms count as bonded within 1.22 times the sum of their covalent radii plus 0.1 Å, and hollows of different stacking aren't told apart. Wavenumbers are with the slab held still, so by the reduced mass the stretch of a bond to one of its atoms is too low, by up to about half where that atom is much the lighter. The layer is held still too, so the stretch of a heavy atom's bond to one of its light atoms can be several times too low. The layer's copies are spectators, and whatever the equation names is added to them. Every structure has that same count, which stay whole on the slab but are arranged anew, and its energy is taken against the layer alone, as its own search arranged it, which needn't be the lowest way. What is added can squeeze the spectators into the rest of a small cell, which can cost more than on a wide face at this coverage. Only a metal atom that is added, bare or in a complex, may bond to spectators, and not if one of its ligands is their like. Any other bond to one counts as another species, and so as another step. Whether such a layer would form, or last at a process's temperature, isn't tested here. Each reactant and product is at its lowest found, in a cell of its own with the whole layer. But SiH3N(CH3)2* was sought by landing the free molecule, so a lower form may lie behind a barrier. A path may pass through such a form, and the values still count from the given one.", "the_layer_alone_in_rev-vdW-DF2": {"copies_by_their_bonds": {"C to 1 Ni": 6, "C to 2 Si": 2, "C to 1 Ni and 3 Si; O to 1 Si": 2}, "it_rebuilds_the_face": "It moves atoms of the slab by up to about 0.8 Å."}, "search": "The learned potential PET-MAD began 18 scans and 40 guesses with the bonds half made, tried tops in 64 further arrangements of the spectators, and refined the lowest. DFT tried 2 of its lowest paths, and a lower one may exist. Moves between sites, of the spectators too, are taken to be faster than the step.", "known_errors": ["Against 15 barriers of small molecules on Ru, Rh, Ir and NiAl, derived from measurements (three are those of functionals that match molecular beams, one of them RPBE), the mean absolute error was 0.41 eV (46% of the mean size) in rev-vdW-DF2, 0.50 (55%) in r²SCAN+rVV10, 0.35 (39%) in optB88-vdW and 0.16 (18%) in RPBE. On average rev-vdW-DF2 put the 7 from the gas 0.56 eV (77%) too low, the 5 splittings on the surface 0.29 eV (31%) too low and the 3 recombinations 0.28 eV (22%) too high. In rev-vdW-DF2, 29 differences between them of over 0.2 eV (0.87 on average) were 58% off, and 86% had the right sign. So rev-vdW-DF2 missed our pass mark (0.2 eV and 25%, with differences under 50% off and 85% right in sign). RPBE met it. Trends between faces are barely tested. No measured case had a halogen, a precursor or a large ligand, or was on Mo or a silicide.", "That check is of clean faces. Among spectators only two values were checked, water's binding among O on Ru and CO's barrier to burning among O on Rh (with 0.44 of a layer, against the measured 0.5), and the mean absolute error was 0.18 eV (20% of the mean size) in rev-vdW-DF2, 0.33 (37%) in r²SCAN+rVV10, 0.18 (21%) in optB88-vdW and 0.27 (30%) in RPBE. These are too few for a pass.", "A lower arrangement may exist. A fragment that is no step's reactant has seldom had such a start.", "Of 161 random states and tops on covered faces, a search twice as long from another seed found one lower by over 0.1 eV for 29 (18%), by 1.12 eV at most, and only a higher one for 25. It found one for 1 of the 2 that had none.", "In 14 random cases with no spin in the narrower cells, VASP's r²SCAN+rVV10 gave the saddles' heights over their two ends within 0.008 eV of this program's on average (1.0% of their mean size), and 0.04 eV at worst."], "outcome": "The top is a saddle that was converged on DFT's forces, with a negative curvature along its mode. DFT relaxations from its two sides gave the structures before and after it. Those could stop at 0.05 eV/Å, so either may be a shelf and no true minimum.", "top_above_the_reactants_eV": {"covered": {"rev-vdW-DF2": 0.9, "r²SCAN+rVV10": 0.97, "optB88-vdW": 1.01, "RPBE": 1.2, "range": "0.30 eV, 29% of their mean size (0.11 eV without RPBE)"}, "clean": {"rev-vdW-DF2": 0.08, "r²SCAN+rVV10": 0.06, "optB88-vdW": 0.13, "RPBE": 0.12}}, "top_above_the_free_molecule_eV": {"covered": {"rev-vdW-DF2": 0.43, "r²SCAN+rVV10": 0.49, "optB88-vdW": 0.37, "RPBE": 1.57, "range": "1.20 eV, 168% of their mean size (0.12 eV without RPBE)", "signs": "agree"}, "clean": {"rev-vdW-DF2": -1.13, "r²SCAN+rVV10": -1.33, "optB88-vdW": -1.11, "RPBE": 0.03}}, "rise_of_the_top_from_the_clean_face_eV": {"rev-vdW-DF2": 1.56, "r²SCAN+rVV10": 1.82, "optB88-vdW": 1.48, "RPBE": 1.54, "range": "0.34 eV, 21% of their mean size (0.34 eV without RPBE)", "signs": "agree"}, "rates": {"about": "By transition-state theory, at kT/h over the highest in free energy of the top and the two sides, with no tunnelling, diffusion or count of equivalent paths. Where two fragments meet, a constant is per site, and is to be multiplied by both coverages. The adsorbate's atoms vibrate harmonically on a rigid slab, with imaginary modes and those under 50 cm⁻¹ raised to that, which understates the entropy of what is loosely bound. They leave out the layer's own vibrations and the entropy of its arrangements. The products apart have no energy here, so no rise to them is counted.", "°C": [200, 300, 400], "forward": {"rev-vdW-DF2_zero_point_change_to_the_top_eV": -0.06, "rev-vdW-DF2_prefactor_over_the_top_at_300_°C_per_s": "3.7e+11", "log10_rate_constant_per_s": {"rev-vdW-DF2": [2.7, 4.2, 5.3], "r²SCAN+rVV10": [1.9, 3.6, 4.8], "optB88-vdW": [1.5, 3.3, 4.5], "RPBE": [-0.6, 1.5, 3.1], "range": [3.3, 2.7, 2.2], "range_without_RPBE": [1.2, 0.9, 0.8]}}, "from_the_gas": {"about": "Of an ideal gas that is trapped at every collision, and then either leaves or takes this step, on 15 sites a nm². It assumes a free way to where the path begins, which may be a ready hole in the layer, so the real chance may be orders of magnitude lower.", "collisions_per_site_and_s_at_10_Pa": [9300.0, 8500.0, 7800.0], "log10_chance_per_collision_if_the_way_in_is_free": {"rev-vdW-DF2": [-9.6, -8.7, -8.0], "r²SCAN+rVV10": [-10.3, -9.2, -8.5], "optB88-vdW": [-9.0, -8.2, -7.5], "RPBE": [-21.8, -18.7, -16.5], "range": [12.8, 10.5, 9.0], "range_without_RPBE": [1.3, 1.0, 1.0]}}}, "in_rev-vdW-DF2": {"apart": {"SiH3N(CH3)2*": "no bond to the slab", "H*": "H to 1 Si"}, "along_the_path": {"before": {"eV_against_the_top_on_the_structures_mesh": -0.62, "parting_Si10–H11_Å": 1.69, "bonded": "H to 1 Si"}, "top": {"eV_against_the_top_on_the_structures_mesh": 0.0, "parting_Si10–H11_Å": 2.0, "bonded": "Si to 1 Si; H to 1 Si"}, "after": {"eV_against_the_top_on_the_structures_mesh": -0.78, "parting_Si10–H11_Å": 2.95, "bonded": "Si to 1 Si; H to 1 Si"}}, "at_the_top": {"bonds_to_the_slab_Å": {"Si10–Si(s)": [2.66], "H11–Si(s)": [1.74]}, "own_bonds_Å": {"C1–N5": 1.46, "N5–C6": 1.46, "N5–Si10": 1.7, "Si10–H12": 1.48, "Si10–H13": 1.48}, "bader_charge_e": 0.04, "bader_charges_e": {"C1": 0.34, "N5": -1.46, "C6": 0.34, "Si10": 2.41}, "work_function_eV": {"the_layer_alone": 5.61, "with_it": 4.79}, "wavenumbers_cm-1": "668i 67 81 111 133 135 146 181 226 291 298 375 450 670 691 740 793 831 990 1051 1083 1107 1132 1163 1284 1407 1423 1430 1440 1455 1480 2200 2259 2916 2921 2975 2991 3042 3054", "to_the_nearest_spectators_Å": ["H3–O(l) 2.38", "H2–O(l) 2.39", "H11–C(l) 2.42"], "structure_Å": "C1 0.00 0.00 4.19; H2 0.46 0.81 3.61; H3 -1.09 0.07 4.10; H4 0.27 0.13 5.25; N5 0.49 -1.30 3.73; C6 -0.06 -2.44 4.46; H7 0.10 -2.29 5.54; H8 -1.14 -2.54 4.28; H9 0.43 -3.37 4.15; Si10 1.73 -1.46 2.58; H11 0.68 -2.06 0.98; H12 2.33 -0.12 2.39; H13 2.58 -2.60 3.01; Si(s) 2.14 -2.08 0.03; O(l) -2.60 -1.13 2.71; O(l) 1.54 2.23 2.02; C(l) 0.04 -4.39 0.84"}}, "notes": ["SiH3N(CH3)2* is bound differently on the clean face (N to 1 Si), so the two faces' values are of unlike states.", "On the clean face, the saddle's mode hardly changes the reacting Si–H distance, so it's mainly another motion, such as a turn, a slide or an approach to the slab.", "The two faces' tops are bound in unlike ways, so their difference includes a change of path.", "In RPBE the reactant lies above the free molecule at this structure, so barriers and rates from that state mean little there."], "doubts": ["Some of these results are doubtful; see the notes after them."], "notes_on_the_results": {"doubts": ["SiH3N(CH3)2*, with the layer, moves an atom of the slab by about 0.93 Å, so it doesn't simply lie on the face as that was cut.", "In rev-vdW-DF2 1 of 5 starts of SiH3N(CH3)2* on the clean face didn't stay as they were. The lowest of those became SiH2N(CH3)2* + H*, 0.48 eV below the given state, which may be short-lived.", "On PET-MAD 13 of 112 starts of SiH3N(CH3)2* on the clean face broke up, so it may split as it lands. Its state is only the lowest that stayed whole.", "H*, with the layer, moves an atom of the slab by about 0.84 Å, so it doesn't simply lie on the face as that was cut.", "The top, with the layer, moves an atom of the slab by about 0.8 Å, so it doesn't simply lie on the face as that was cut."]}, "run_times": ["a search for a fragment's layers with the learned potential PET-MAD (132 atoms): 4,384 s on 16 vCPUs (AMD EPYC).", "anneals by molecular dynamics, and relaxations with a learned potential, and not DFT (110 atoms): 133 s on one shared H100.", "relaxations with a learned potential, and not DFT (110 atoms): 2 s on one shared H100.", "rev-vdW-DF2 relaxation of a slab in our DFT code, 5 runs (110 atoms): 96 to 243 s each on 16 vCPUs (AMD EPYC).", "rev-vdW-DF2 single point on a slab in our DFT code, with a search for lower electronic states, 4 runs (110 to 123 atoms): 45 to 476 s each on 16 vCPUs (AMD EPYC, Intel Xeon).", "a search for a fragment's poses with the learned potential PET-MAD (103 atoms): 1,214 s on 16 vCPUs (AMD EPYC).", "a search for a step's saddles with the learned potential PET-MAD, 2 runs (103 to 123 atoms): 1,332 to 3,239 s each on 16 vCPUs (AMD EPYC, Intel Xeon).", "a search for a fragment's poses among spectators with the learned potential PET-MAD (123 atoms): 777 s on 16 vCPUs (AMD EPYC).", "rev-vdW-DF2 search for a saddle and its ends in our DFT code, with the learned potential PET-MAD choosing the steps (123 atoms): 786 s on 16 vCPUs (AMD EPYC).", "r²SCAN+rVV10 single point on a slab in our DFT code, with a search for lower electronic states, 2 runs (110 to 123 atoms): 196 to 425 s each on 16 vCPUs (AMD EPYC, Intel Xeon).", "optB88-vdW single point on a slab in our DFT code, with a search for lower electronic states, 2 runs (110 to 123 atoms): 87 to 102 s each on 16 vCPUs (AMD EPYC, Intel Xeon).", "RPBE single point on a slab in our DFT code, with a search for lower electronic states, 2 runs (110 to 123 atoms): 74 to 96 s each on 16 vCPUs (Intel Xeon).", "rev-vdW-DF2 force constants of an adsorbate by finite differences in our DFT code, 3 runs (123 atoms): 441 to 935 s each on 16 vCPUs (AMD EPYC, Intel Xeon)."]}